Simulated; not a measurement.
{"formula": "Ag2CoF6", "space_group": "P2_1/c", "property": "Bader charges", "method": {"name": "r²SCAN+U (U = 2.3 eV on Co), with Bader's analysis of the density", "program": "our DFT code", "known_error": "In our tests on over 100 crystals, our DFT code's and VASP's mean charges of an element differed by 0.01 e in the median, and by about 0.3 e at most, in perchlorates, where our DFT code's match a calculation with all the electrons."}, "notes": ["A Bader charge is not an oxidation state: in a salt it's usually smaller, and in an alloy it also counts how the atoms share the space.", "Our own script averages the atoms' charges, and gives any maximum of the density on a bond between two like atoms of a non-metal or metalloid to those atoms.", "The remaining notes are on the crystal's structure and ground state.", "A non-collinear magnetic order, of which none was calculated, may be lower.", "r²SCAN+U can choose the wrong magnetic order, or give one to a crystal that really has none."], "caution": "The crystal's structure or ground state is in some doubt; see the notes after the results.", "structure": {"cell": {"a": 5.527, "b": 8.492, "c": 6.516, "beta": 123.5}, "sites": [["Ag", "4e", 0.296, 0.1196, 0.7133], ["Co", "2a", 0, 0, 0], ["F", "4e", 0.0866, 0.018, 0.3393], ["F", "4e", 0.2169, 0.6797, 0.5868], ["F", "4e", 0.3404, 0.1244, 0.0758]], "relaxed_in": "r²SCAN+U (U = 2.3 eV on Co)", "starting_structure": "a calculated one from the Alexandria database"}, "values": {"mean_charges_e": {"Ag": 1.08, "Co": 1.96, "F": -0.69}, "mean_basin_volumes_Å3": {"Ag": 17.7, "Co": 7.3, "F": 14.1}}, "ground_state": {"method": "r²SCAN+U", "program": "our DFT code", "energy_above_hull_meV_per_atom": 64, "magnetic_order": "antiferromagnetic"}, "notes_on_the_results": {"notes": ["The remaining notes are on the crystal's structure and ground state.", "Another structure of this formula, one built by analogy with a form of Ag₂RhF₆, in space group P4_2/mnm, lies 40 meV per atom below the crystal.", "The crystal has moments on Ag, which has no U, and in our tests on such compounds the gap in r²SCAN+U was typically a third of HSE06's."]}, "run_times": {"this_property": ["Our DFT code, r²SCAN+U single point with Bader charges (36 atoms, 72 k-points, spin-polarised): 69 s on 16 vCPUs (AMD EPYC)."]}}